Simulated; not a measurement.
{"formula": "YbPO4", "space_group": "I4_1/amd", "property": "relaxed structure and ground state", "method": {"name": "BEEF-vdW", "program": "VASP 6.6.1", "in_general": "The crystal is relaxed with density functional theory in VASP, a plane-wave PAW code, using BEEF-vdW, a nonlocal van der Waals functional that was trained on molecules, solids and surfaces, with spin. DFT starts from a learned potential's guess (PET-MAD or PET-OMat) where that lies near the starting structure, and from the starting structure too where the guess goes far. A few collinear magnetic orders are tried wherever a moment survives, and the relaxation keeps the starting symmetry unless such an order lowers it. All this is at 0 K, for perfectly ordered crystals, without zero-point energy, spin–orbit coupling or a Hubbard U. VASP gives the energies, forces and stresses, and our own optimiser moves the atoms and the cell, with the stress corrected for the finite cutoff.", "caveats": ["The ground state's runs didn't search the filling of the open d or f shell, so a state of lower energy, perhaps with a gap, may have been missed."]}, "notes": ["Yb's 4f electrons are in the valence. Functionals often place such levels poorly, and we haven't tested BEEF-vdW on them."], "structure": {"origin_choice": 2, "cell": {"a": 6.974, "c": 6.092}, "sites": [["Yb", "4a", 0, 0.75, 0.125], ["P", "4b", 0, 0.25, 0.375], ["O", "16h", 0, 0.0763, 0.2164]], "relaxed_in": "BEEF-vdW", "starting_structure": "a measured one from the Crystallography Open Database", "before_relaxation": {"space_group": "I4_1/amd", "origin_choice": 2, "cell": {"a": 6.809, "c": 5.964}, "sites": [["Yb", "4a", 0, 0.75, 0.125], ["P", "4b", 0, 0.25, 0.375], ["O", "16h", 0, 0.074, 0.215]]}}, "values": {"volume_Å3_per_atom": 12.35, "density_g_per_cm3": 6.01, "formation_energy_eV_per_atom": -2.695, "band_gap_eV": 0.0, "magnetic_order": "ferromagnetic", "net_spin_moment_μB_per_formula_unit": 1.0, "largest_atomic_spin_moment_μB": 0.75}, "measured": ["Measured at an unlisted temperature: a = 6.809 Å and c = 5.964 Å (Ni et al., American Mineralogist 80, 21, 1995; COD 9001660). The relaxed volume is 7.2% larger. In the measured cell, the relaxed fractional coordinates put every atom within 0.02 Å of its measured place."], "notes_on_the_results": {"notes": ["Relaxed YbPO₄: space group I4_1/amd, 12 atoms in the primitive cell, 12.35 Å³ per atom, 6.01 g/cm³", "Neighbours: Yb has 8 O (4 at 2.34 and 4 at 2.41 Å) [distorted YbO₈ triangular dodecahedron]. P has 4 O at 1.55 Å. O has 1 P at 1.55 Å and 2 Yb at 2.34 and 2.41 Å. The shortest Yb–Yb distance is 3.81 Å.", "Formation energy: −2.695 eV per atom, from fcc Yb (space group Fm-3m), black P (space group Cmce; measured enthalpies usually start from red P or else from white P, which lies higher) and O₂ molecules.", "Magnetism: ferromagnetic, with a net moment of 1.00 μB per formula unit (μ₀M = 0.157 T). The moments within atomic spheres, whose radii are about 0.4 of each atom's shortest bond and so grow with it, are Yb 0.75, O 0.05 μB.", "This is the lowest state found from 12 collinear starts. On the structure relaxed from parallel spins, rougher runs with fewer k-points give the states these energies in meV per Yb, by the share of Yb–Yb pairs that are opposed: parallel, 0; 1/4 at 3.81 Å, 1/4 at 5.75 Å and half at 5.80 Å, +13.9; half at 3.81 Å, half at 5.75 Å and half at 5.80 Å, +22; 1/4 at 3.81 Å, 3/4 at 5.75 Å and half at 5.80 Å, +23; all at 3.81 Å, all at 5.75 Å and none at 5.80 Å, +49. An order that turns over less often, as with two layers up and two down, or unevenly, as with one spin in four, lies closer to parallel spins, at +13.9 meV per Yb in the rougher runs, but isn't counted as the best other state. The list leaves out further states, from +25 up.", "Band gap (BEEF-vdW): none, so it is a metal. The density of states at the Fermi level, averaged over about 0.1 eV, is 1.27 per eV per atom. Its spin polarisation is 100%, in favour of the minority spin. It is a half-metal: the majority spin has a gap of 6.08 eV, with the Fermi level 0.31 eV above the gap's lower edge."]}, "run_times": {"this_calculation": ["VASP, BEEF-vdW single point, 12 runs (12 atoms): from 68 s (3×3×3 k-mesh, spin-polarised, light settings) to 7.9 min (7×7×7 k-mesh, spin-polarised) on 16 vCPUs, summing to 31 min.", "VASP, BEEF-vdW single point, 5 runs (spin-polarised, light settings): from 5.6 min (24 atoms, 48 k-points) to 2.4 h (48 atoms, 24 k-points) on 32 vCPUs, summing to 4.3 h.", "The learned potential PET-OMat, finite-difference Hessian to precondition DFT's relaxation, 3 runs (12 atoms): 7 to 13 s each on 4 vCPUs (AMD EPYC), summing to 30 s.", "VASP, BEEF-vdW relaxation, 3 runs (12 atoms, spin-polarised): from 6.7 min (5×5×5 k-mesh, 5 steps) to 31 min (7×7×7 k-mesh, 3 steps) on 16 vCPUs, summing to 67 min.", "VASP, BEEF-vdW single point with band energies (12 atoms, 7×7×7 k-mesh, bands at 98 k-points, spin-polarised): 13 min on 16 vCPUs (Intel Xeon).", "Together these used 168 vCPU-hours."]}}